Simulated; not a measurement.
{"material": "amorphous SiO₂/largely crystalline HfO₂ with an oxide layer of 50% Ta and 50% V", "family": "dipole layers between amorphous silica and largely crystalline hafnia", "design": {"dopant": "Ta", "codopant": "V", "share": 50}, "added_cations_1e14_per_cm2": {"Ta": 3.63, "V": 3.63}, "method": "Learned potentials made this structure. NEP89 quenched the two films, and PET-MAD relaxed them, and then, with every mass set to 25 u, melted the middle of the stack at 5000 K, held it at 3200 K for 4.5 ps, cooled it to 1400 K in 9 ps and then to 100 K, and relaxed it. r²SCAN at 500 eV (PAW, Γ point, dipole correction) then relaxed it for up to 12 steps, towards 0.12 eV/Å. Atoms tagged 0 stayed where the potentials put them, and those tagged 2 moved as one body. The undoped stacks' and crystalline oxides' values were calculated beforehand in the DFT code, with the same PAW files. A threshold shift is the vacuum step of a blank, which is the same stack with a layer of HfO₂, less this stack's.", "check_against_measurements": "This method missed its check: for six elements, differences between mean shifts were 0.32 V off, where 0.25 was allowed and predicting no change gives 0.44. That supports a large change's direction, and not its size. The other quantities are unchecked. No measured shift was compared for V.", "limits": "There is no silicon channel, gate metal or fixed charge, and the layer was put at the interface by hand. The potentials have no explicit long-range electrostatics. PET-MAD's energies favour large dipoles more than r²SCAN's do, so it probably exaggerates differences between layers. The slab's free faces can set its gap. The melt's height is fixed by an assumed volume for each oxide, which the added thickness mostly repeats.", "note": "This is one small glass. Its step scatters from glass to glass by 0.6 to 1.2 V, depending on the layer, so only the mean of many is a prediction. A state's shares are as the DFT code divides it among the atoms, and another division would give other shares.", "zero_of_the_shifts": "The blank only adds HfO₂ to HfO₂, which should shift nothing, yet its vacuum step lies 0.26 ± 0.05 V from that of the stack with no layer, for an unknown cause. So the zero of these shifts is unsure by about that much, and those from the blank were mostly more negative than the measured ones.", "threshold_shift_of_all_cells_V": {"mean": -0.324, "standard_error": 0.056, "cells": 124, "mean_from_the_stack_with_no_layer": -0.07}, "r2SCAN": {"vacuum_step_hafnia_less_silica_eV": -1.848, "slab_gap_eV": 2.649, "highest_filled_state_shares": {"O": 0.95, "Si": 0.0, "Hf": 0.05, "Ta": 0.0, "V": 0.0}, "lowest_empty_state_shares": {"O": 0.26, "Si": 0.01, "Hf": 0.02, "Ta": 0.01, "V": 0.71}, "threshold_shift_V": -0.155, "largest_force_left_eV_per_angstrom": 0.109, "dopants": {"Ta": {"effective_coordination_number": 5.15, "oxygen_bond_angstrom": 1.952, "share_of_its_oxygens_on_Si": 0.27, "share_of_its_oxygens_on_Hf": 0.45}, "V": {"effective_coordination_number": 3.9, "oxygen_bond_angstrom": 1.707, "share_of_its_oxygens_on_Si": 0.2, "share_of_its_oxygens_on_Hf": 0.33}}, "Si_O_Si_bridges": 41, "oxygens_on_one_Si": 14, "O_O_bonds": 0}, "structure_from_the_learned_potentials": {"cell_angstrom": [10.5, 10.5, 31.0], "elements": "O O Si O Si Si Si O O O O Si O O O O O O O Si O Si O Si O Si Si O O Si O Si O O O O O Si O O Si O Si Si O O Si O O O O Si Si O O O Si O Si O O O O O O O O Si O Si Si O Hf O O Hf O Hf O O Hf O Hf O O O O O Hf Hf O O Hf O O O O Hf O O Hf O O O O O O O Hf Hf O O O O Hf O Hf O Hf Hf O O Hf Hf Hf O O Hf O O Hf O Hf O O O O Hf O Hf O O O O Ta O O O O O O O O O V O O O O O O O Ta O Ta O V O V V O Ta", "tags": "0111000110110110100101010110110110111100010001011111101100011000100111012211111112222121122112112121121111221221212222211222112122222111221121211111111111111111111111111111", "positions_angstrom": [[1.367, 3.552, 9.426], [0.613, 5.766, 10.812], [6.783, 4.991, 9.951], [4.788, 6.634, 13.037], [2.68, 0.043, 7.631], [1.785, 3.06, 7.929], [7.221, 2.867, 6.314], [5.937, 2.427, 13.291], [6.571, 0.408, 11.739], [1.906, 1.447, 7.862], [8.9, 9.867, 11.328], [4.686, 2.287, 14.277], [5.672, 4.278, 9.018], [5.673, 8.458, 15.009], [3.111, 7.07, 15.056], [3.459, 10.0, 8.977], [1.032, 7.039, 16.879], [0.466, 3.497, 7.004], [2.461, 7.602, 8.956], [1.333, 4.177, 19.01], [6.526, 1.433, 5.913], [0.743, 6.645, 12.172], [8.234, 2.994, 7.667], [7.338, 9.688, 11.009], [9.153, 5.465, 6.937], [5.371, 7.307, 11.643], [8.556, 5.019, 16.807], [6.089, 9.77, 7.147], [6.645, 8.338, 11.635], [7.056, 1.289, 13.014], [8.081, 5.749, 9.255], [10.454, 9.454, 11.265], [9.945, 3.46, 11.155], [5.876, 3.805, 6.527], [2.845, 4.774, 13.972], [10.459, 8.002, 11.954], [5.909, 6.04, 10.811], [0.827, 4.157, 10.775], [10.291, 7.312, 8.25], [7.688, 7.738, 7.725], [4.943, 3.433, 7.838], [0.886, 2.606, 13.771], [8.811, 6.591, 8.057], [9.366, 3.856, 6.784], [3.839, 0.305, 6.483], [4.076, 8.156, 11.062], [5.399, 0.698, 6.879], [2.036, 3.834, 11.769], [8.415, 4.657, 13.045], [9.503, 4.774, 15.51], [2.28, 6.912, 12.538], [9.189, 5.57, 14.119], [8.54, 3.508, 11.928], [5.242, 8.067, 8.937], [7.367, 3.799, 10.864], [1.902, 1.342, 15.722], [3.756, 8.474, 9.508], [8.5, 3.417, 5.395], [6.584, 8.789, 8.314], [8.407, 2.058, 12.619], [0.134, 5.89, 13.462], [1.533, 9.385, 7.334], [3.312, 3.668, 7.628], [7.314, 9.8, 9.363], [1.562, 9.334, 14.84], [0.505, 9.265, 9.727], [5.182, 1.82, 8.07], [2.202, 3.424, 13.298], [8.814, 3.97, 17.963], [3.298, 6.301, 13.623], [1.046, 8.33, 8.513], [0.762, 10.481, 12.239], [8.466, 9.656, 24.071], [4.968, 0.591, 25.598], [1.378, 3.525, 17.524], [1.686, 0.145, 20.171], [4.848, 4.64, 18.09], [3.072, 7.834, 21.425], [8.308, 9.121, 21.933], [3.308, 1.432, 19.978], [10.22, 2.31, 21.606], [10.213, 5.523, 23.789], [1.461, 4.404, 24.075], [3.216, 0.268, 23.786], [3.214, 5.515, 23.78], [3.332, 9.373, 19.918], [10.216, 0.273, 23.778], [8.806, 6.614, 17.332], [10.445, 5.41, 21.168], [6.716, 6.991, 25.171], [1.464, 0.59, 25.599], [8.75, 8.852, 18.887], [7.06, 7.203, 15.943], [1.461, 3.032, 25.549], [4.983, 9.439, 22.0], [1.376, 4.142, 22.036], [4.96, 3.033, 25.553], [6.534, 8.064, 21.443], [3.213, 2.989, 23.593], [4.743, 3.516, 15.361], [6.512, 2.728, 21.493], [8.463, 5.843, 25.605], [1.632, 9.407, 21.945], [1.601, 1.579, 21.716], [6.642, 3.892, 19.894], [3.03, 8.768, 17.157], [10.214, 8.246, 23.592], [6.714, 8.244, 23.588], [4.886, 0.252, 20.432], [10.215, 6.993, 25.177], [4.965, 5.842, 25.594], [1.307, 6.877, 21.649], [10.216, 2.997, 23.591], [8.892, 4.374, 21.957], [3.216, 6.988, 25.168], [3.215, 8.241, 23.584], [10.216, 1.74, 25.173], [6.716, 0.272, 23.781], [6.716, 1.738, 25.176], [5.227, 5.46, 20.124], [4.869, 1.654, 21.923], [8.466, 0.59, 25.599], [1.465, 9.655, 24.07], [3.215, 1.738, 25.177], [10.198, 8.709, 21.361], [2.749, 4.099, 19.789], [8.464, 8.285, 25.544], [3.13, 2.892, 21.447], [4.964, 8.283, 25.542], [8.467, 3.032, 25.546], [4.964, 4.4, 24.074], [6.716, 5.519, 23.783], [8.465, 4.407, 24.076], [4.893, 4.188, 21.787], [8.374, 2.058, 20.906], [9.531, 7.035, 20.344], [1.467, 8.283, 25.543], [4.966, 9.654, 24.07], [6.353, 1.358, 19.811], [7.874, 2.475, 18.868], [1.467, 5.842, 25.6], [5.635, 7.238, 17.452], [6.71, 2.993, 23.596], [1.337, 0.844, 18.271], [5.972, 10.124, 15.67], [5.254, 10.055, 17.442], [7.662, 9.207, 16.43], [7.028, 5.203, 16.281], [5.88, 8.993, 19.711], [0.843, 8.667, 19.509], [3.814, 6.939, 19.481], [4.802, 6.841, 21.772], [0.676, 5.681, 19.079], [9.788, 0.435, 14.793], [2.099, 1.925, 17.244], [0.156, 3.446, 19.949], [10.24, 0.252, 20.78], [8.302, 6.882, 14.431], [3.796, 2.183, 17.501], [6.485, 2.478, 17.322], [7.16, 0.415, 14.368], [8.84, 0.967, 17.911], [4.576, 8.38, 18.366], [3.349, 2.289, 13.404], [0.836, 0.638, 14.083], [10.389, 9.132, 17.076], [2.046, 8.114, 15.945], [6.823, 6.516, 20.287], [5.073, 3.356, 17.079], [8.924, 9.816, 17.528], [4.664, 0.862, 15.053], [10.322, 7.477, 18.41]]}, "structure_after_r2SCAN": {"cell_angstrom": [10.5, 10.5, 31.0], "elements": "O O Si O Si Si Si O O O O Si O O O O O O O Si O Si O Si O Si Si O O Si O Si O O O O O Si O O Si O Si Si O O Si O O O O Si Si O O O Si O Si O O O O O O O O Si O Si Si O Hf O O Hf O Hf O O Hf O Hf O O O O O Hf Hf O O Hf O O O O Hf O O Hf O O O O O O O Hf Hf O O O O Hf O Hf O Hf Hf O O Hf Hf Hf O O Hf O O Hf O Hf O O O O Hf O Hf O O O O Ta O O O O O O O O O V O O O O O O O Ta O Ta O V O V V O Ta", "tags": "0111000110110110100101010110110110111100010001011111101100011000100111012211111112222121122112112121121111221221212222211222112122222111221121211111111111111111111111111111", "positions_angstrom": [[1.367, 3.552, 9.426], [0.844, 5.82, 10.804], [6.795, 4.985, 9.955], [4.887, 6.679, 13.04], [2.68, 0.043, 7.631], [1.785, 3.06, 7.929], [7.221, 2.867, 6.314], [6.164, 2.441, 13.364], [6.643, 0.422, 11.746], [1.906, 1.447, 7.862], [8.95, 9.845, 11.332], [4.905, 2.31, 14.341], [5.672, 4.278, 9.018], [5.916, 8.43, 15.113], [3.315, 7.085, 15.12], [3.459, 10.0, 8.977], [1.342, 7.129, 16.99], [0.466, 3.497, 7.004], [2.461, 7.602, 8.956], [1.744, 4.298, 19.122], [6.526, 1.433, 5.913], [0.859, 6.664, 12.191], [8.234, 2.994, 7.667], [7.388, 9.695, 11.0], [9.153, 5.465, 6.937], [5.41, 7.329, 11.62], [8.883, 5.061, 16.907], [6.089, 9.77, 7.147], [6.682, 8.351, 11.616], [7.224, 1.271, 13.002], [8.081, 5.749, 9.255], [10.508, 9.453, 11.292], [10.044, 3.614, 11.233], [5.876, 3.805, 6.527], [2.99, 4.804, 13.976], [10.533, 7.997, 11.98], [5.917, 6.049, 10.792], [0.961, 4.202, 10.8], [10.291, 7.312, 8.25], [7.688, 7.738, 7.725], [4.943, 3.433, 7.838], [1.093, 2.599, 13.762], [8.811, 6.591, 8.057], [9.366, 3.856, 6.784], [3.839, 0.305, 6.483], [4.094, 8.168, 11.062], [5.399, 0.698, 6.879], [2.194, 3.821, 11.755], [8.475, 4.568, 13.198], [9.765, 4.783, 15.571], [2.359, 7.002, 12.655], [9.349, 5.511, 14.167], [8.622, 3.539, 11.965], [5.242, 8.067, 8.937], [7.433, 3.856, 10.917], [2.126, 1.456, 15.767], [3.756, 8.474, 9.508], [8.5, 3.417, 5.395], [6.584, 8.789, 8.314], [8.559, 2.028, 12.534], [0.239, 5.802, 13.4], [1.533, 9.385, 7.334], [3.312, 3.668, 7.628], [7.314, 9.8, 9.363], [1.819, 9.403, 14.952], [0.505, 9.265, 9.727], [5.182, 1.82, 8.07], [2.399, 3.436, 13.291], [9.163, 4.015, 18.066], [3.42, 6.341, 13.662], [1.046, 8.33, 8.513], [0.831, 10.458, 12.294], [8.851, 9.701, 24.195], [5.353, 0.636, 25.722], [1.773, 3.643, 17.639], [2.031, 0.245, 20.262], [5.136, 4.687, 18.146], [3.461, 7.926, 21.541], [8.684, 9.18, 22.057], [3.669, 1.524, 20.095], [10.586, 2.42, 21.714], [10.598, 5.569, 23.913], [1.846, 4.45, 24.199], [3.601, 0.313, 23.91], [3.599, 5.56, 23.904], [3.67, 9.46, 20.01], [10.601, 0.318, 23.902], [9.157, 6.65, 17.423], [10.844, 5.496, 21.284], [7.101, 7.036, 25.295], [1.849, 0.635, 25.723], [9.016, 8.864, 18.953], [7.35, 7.23, 16.052], [1.846, 3.077, 25.673], [5.34, 9.488, 22.116], [1.759, 4.215, 22.165], [5.346, 3.078, 25.677], [6.904, 8.121, 21.54], [3.598, 3.034, 23.717], [4.981, 3.542, 15.423], [6.873, 2.789, 21.594], [8.848, 5.888, 25.729], [2.013, 9.492, 22.053], [1.959, 1.667, 21.818], [6.924, 3.929, 19.968], [3.381, 8.807, 17.222], [10.599, 8.292, 23.716], [7.1, 8.29, 23.712], [5.231, 0.326, 20.557], [10.6, 7.039, 25.301], [5.35, 5.887, 25.718], [1.702, 6.963, 21.753], [10.601, 3.042, 23.715], [9.304, 4.434, 22.078], [3.601, 7.033, 25.292], [3.6, 8.286, 23.708], [10.601, 1.785, 25.297], [7.102, 0.317, 23.905], [7.101, 1.783, 25.3], [5.568, 5.525, 20.227], [5.234, 1.715, 22.047], [8.851, 0.635, 25.723], [1.85, 9.7, 24.194], [3.6, 1.783, 25.301], [10.574, 8.8, 21.488], [3.15, 4.222, 19.93], [8.849, 8.33, 25.668], [3.499, 2.969, 21.57], [5.349, 8.328, 25.666], [8.852, 3.077, 25.67], [5.349, 4.445, 24.198], [7.101, 5.565, 23.907], [8.85, 4.452, 24.2], [5.28, 4.251, 21.919], [8.756, 2.199, 20.944], [9.893, 7.12, 20.484], [1.852, 8.329, 25.667], [5.351, 9.699, 24.194], [6.728, 1.387, 19.952], [8.183, 2.531, 18.941], [1.852, 5.888, 25.724], [5.985, 7.274, 17.618], [7.095, 3.038, 23.719], [1.662, 0.944, 18.364], [6.228, 10.122, 15.698], [5.598, 10.098, 17.508], [7.952, 9.249, 16.462], [7.338, 5.242, 16.43], [6.219, 9.058, 19.825], [1.144, 8.778, 19.599], [4.153, 7.023, 19.604], [5.181, 6.903, 21.874], [1.062, 5.797, 19.191], [10.012, 0.507, 14.898], [2.394, 2.009, 17.297], [0.578, 3.565, 20.066], [10.594, 0.338, 20.908], [8.514, 6.854, 14.5], [4.096, 2.196, 17.569], [6.769, 2.532, 17.412], [7.381, 0.357, 14.328], [9.121, 0.993, 17.999], [4.92, 8.451, 18.474], [3.584, 2.343, 13.439], [1.032, 0.654, 14.132], [10.666, 9.188, 17.175], [2.345, 8.182, 16.041], [7.182, 6.564, 20.391], [5.355, 3.399, 17.145], [9.188, 9.849, 17.6], [4.907, 0.875, 15.106], [10.634, 7.549, 18.537]]}, "run_times": ["melt and quench of 2 cells with the learned potential PET-MAD, 64 runs (172 atoms): 1,992 to 7,139 s each on 4 vCPUs (AMD EPYC, Intel Xeon).", "r²SCAN relaxation, 128 runs (172 atoms): 123 to 1,000 s each on 16 vCPUs (AMD EPYC, Intel Xeon).", "HSE06 single point, 4 runs (172 atoms): 624 to 1,039 s each on 16 vCPUs (AMD EPYC, Intel Xeon)."]}